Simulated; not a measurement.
{"property": "core-level binding energies and their shifts (XPS)", "surface": "bare InP(110)", "species": "What this step leaves on the surface.", "step": "Dissociative adsorption, on bare InP(110): SiMe₃(NMe₂) dissociates at its bond to NMe₂", "equation": "SiMe₃(NMe₂) → SiMe₃* + NMe₂*", "notation": "A star marks what is bound to the surface. Me is methyl and NMe₂ is dimethylamido.", "molecules": ["SiMe₃(NMe₂), (dimethylamino)trimethylsilane (DMATMS)"], "structure_from": "r²SCAN+rVV10 in our DFT code relaxed it, after a search with a learned potential. In that functional the step's energy is -0.57 eV, where a negative one is downhill. That doesn't show that the step occurs, and the product may have lower forms.", "series": ["Core levels after a step on several surfaces: SiMe₃(NMe₂) dissociates at its bond to NMe₂, changing the surface"], "slab": "The slab was cut from the bulk crystal, with 5 atomic layers and a bare, relaxed back. The lowest 2 are held. Here its cell has 30 In, 30 P, Si, 5 C, 15 H and N in all, on 1.47 nm², which makes 0.68 of the added species per nm².", "definition": "A binding energy is the energy that takes one electron out of that atom's core shell, with the other electrons relaxed and the nuclei held, as in the main line of an X-ray photoelectron spectrum (XPS). It counts from the clean face's vacuum level, with the substrate's own lines held where they are on the clean face, as spectra are aligned in practice. A measured spectrum counts from the sample's Fermi level, and so lies several eV lower, so it's the distances between the lines here, the substrate's included, that compare with one. A shift is this line less the other, so that a positive one is a higher binding energy. Its initial-state part is the change in the depth of the shell's Kohn–Sham level without a hole, and its final-state part is the rest, which is negative where the hole is better screened. Satellites, multiplets and vibrations are left out.", "method": "Plane-wave PAW DFT in VASP 6.6.1, in r²SCAN, HSE06 and PBEsol, all on that one structure, with a cutoff of 450 eV, real-space projectors, Gaussian smearing of 0.05 eV, a shifted 2×2 mesh, and the Coulomb kernel cut off across the vacuum. The PAW files are In_d, P_GW, Si_GW, C, H and N_GW. Each energy is the difference of two self-consistent total energies, with and without the hole (ΔSCF). The hole is spherical and has no spin, and the rest of the core is frozen. The runs have no spin. The electron leaves the slab. Our own classical correction turns the thin slab, with a hole in every cell, into a thick solid with one hole. It treats the hole as a charge in a layered dielectric (after Komsa and Pasquarello, Phys. Rev. Lett. 110, 095505, 2013), whose permittivity is the slab's own answer to a field in r²SCAN. With a hole the bands' fillings are held, with few or no empty bands, so VASP's warnings of too few bands and of their order are expected. The energy is minimised until a step gains under 3 meV, or for at most 16 steps (twice, if those still gain over 30), in PBEsol from the ground state's orbitals, and then in each other functional from the last one's. That aims at the state which grows out of the ground state, though where the hole pulls an empty level down, electrons can drift into it. HSE06 took one point of that mesh, plus r²SCAN's change from there to the whole mesh. Charges are Bader's, from critic2, and count the hole's own. They're only a rough guide to a shift, since a hole makes its atom's basin swell, and the border between two atoms of one element moves easily. So a species' gain of Bader electrons overstates what the hole draws from the slab, most of all where its atom is bonded to the surface. A bond here is a distance within about 0.4 Å of the sum of two covalent radii. For H that is 0.3 Å, so a line's fragment may be named without an H that bridges to the surface.", "scale": "The calculation gives only differences, so each functional is made to match one measured line of each element, which no shift depends on: Si 2p3/2 at 107.1 eV in SiH4 gas (our estimate from the 107.3 eV that Ozaki et al., 2016 give for Si 2p, which we take for the doublet's centre); N 1s at 405.52 eV in NH3 gas (as given by Jana and Herbert, 2023); C 1s at 290.84 eV in CH4 gas (as given by Wang and Chong, 2025); In 3d5/2 at 443.9 eV from the Fermi level in indium (as given by the X-Ray Data Booklet), with HSE06 made to match r²SCAN on InMe3 gas instead; P 2p3/2 at 137.04 eV in PH3 gas (our estimate from the 136.87 eV of Perry et al., 1974, on a later calibration). ", "known_errors": "Our lab check was on bare and ended faces of Si, Ge, diamond and SiC, small organic molecules on Si and Ge, and bare III–V faces. r²SCAN missed 31 measured shifts between two lines of one element in one sample by 0.12 eV on average, or 25% of their mean size (HSE06 by 0.12 eV and PBEsol by 0.14 eV), and by 0.6 at most, and had the right sign in 24 of the 25 of 0.2 eV or more. It missed 6 distances between lines of unlike elements by 0.17 eV on average, or 0.06% (HSE06 by 0.16 eV and PBEsol by 0.24 eV), and by 0.3 at most. In a change of those from one species or surface to another it missed by 0.23 eV, or 25% of the changes' mean size. That met our own marks. It had no case like this one, with such a species on this sort of substrate, so these values' errors may be larger. The scale of In is set in a metallic crystal, and carries over to other materials less well. On such scales r²SCAN's binding energies of gases were off from measurements by -0.1 to +0.1 eV for Sn, -1.2 to -0.3 eV for Ti, -1.1 to -0.3 eV for Cr, +0.3 to +0.4 eV for Fe and +0.2 to +0.9 eV for Co (at most 0.3%), and no other element was tested. A distance between such a line and another element's has that error too, and shifts between like compounds should be surer. On the molecules by which we chose the PAW files, r²SCAN's shifts differed on average from those of all-electron PySCF, whose whole core relaxes, by 0.18 eV for Si (7%; 6 molecules; 0.11 eV in the final-state part alone), 0.04 eV for N (1%; 8 molecules; 0.02 eV in the final-state part alone), 0.05 eV for C (1%; 10 molecules; 0.03 eV in the final-state part alone), 0.04 eV for In (2%; 3 molecules; 0.08 eV in the final-state part alone) and 0.25 eV for P (7%; 6 molecules; 0.10 eV in the final-state part alone). In tests on a few insulators and semiconductors, a line moved by 0.03 eV on average and 0.16 at most with the holes twice as far apart, at the same coverage (21 holes, in PBEsol); by 0.03 eV on average and 0.10 at most with a thicker slab (9 holes, in PBEsol); by 0.01 eV on average and 0.08 at most with a finer k-mesh (15 holes, in PBEsol); by 0.03 eV on average and 0.13 at most with a cutoff of 600 eV and exact projectors (9 holes, in r²SCAN). Between our thin slabs of one compound, the distance of the substrate's own lines from each other varies by up to about 0.4 eV (0.7 in SrTiO₃). No shift of a surface species from a free molecule was checked against measurements, and such a one also has the error of the face's vacuum level. The lines are for this coverage, and include the field of the species in the other cells. In three PBEsol tests outside metals, a quarter of the coverage moved a line by 0.14 to 0.37 eV, or 14 to 27% of the species' change to the vacuum level. A line also depends on its structure: bonds 0.02 Å shorter moved one molecule's Hf 4f by 0.22 eV.", "substrate": {"about": "Its own lines are of a hole on one atom near the clean slab's middle, which is only 4 Å under its outermost atoms, moved by their initial-state shifts to the mean of that element's atoms there.", "binding_energy_eV": {"In 3d5/2": {"r²SCAN": 449.21, "HSE06": 449.18, "PBEsol": 449.12}, "P 2p3/2": {"r²SCAN": 133.32, "HSE06": 133.34, "PBEsol": 133.51}}, "electronic_permittivity_in_the_slab's_middle_in_r²SCAN": 10.1, "change_of_the_vacuum_level_from_the_clean_face's_in_r²SCAN_eV": -0.31}, "lines": [{"line": "Si 2p3/2", "atom": "Si1", "which_is": "Si in C3H9Si, bonded to 3 C, and to P of the surface", "atoms_like_it_with_itself": 1, "bond_lengths_ang": {"C": [1.86, 1.87, 1.88], "surface P": [2.27]}, "height_over_the_clean_face's_outermost_heavy_atom_ang": 1.7, "binding_energy_eV": {"r²SCAN": 105.15, "HSE06": 105.14, "PBEsol": 105.12}, "shifts": [{"from": "free SiMe3(NMe2)'s Si bonded to N and 3 C", "eV": {"r²SCAN": -0.7, "HSE06": -0.74, "PBEsol": -0.74}, "initial-state_part_in_r²SCAN_eV": 1.18, "final-state_part_in_r²SCAN_eV": -1.88}], "in_r²SCAN": {"bader_charge_without_and_with_the_hole_e": [2.65, 1.42], "species'_gain_of_bader_electrons_with_the_hole": 0.89, "correction_for_the_hole's_images_already_included_eV": 2.32}}, {"line": "N 1s", "atom": "N2", "which_is": "N in C2H6N, bonded to 2 C, and to In of the surface", "atoms_like_it_with_itself": 1, "bond_lengths_ang": {"C": [1.44, 1.45], "surface In": [2.08]}, "height_over_the_clean_face's_outermost_heavy_atom_ang": 1.8, "binding_energy_eV": {"r²SCAN": 401.69, "HSE06": 401.65, "PBEsol": 401.9}, "shifts": [{"from": "free SiMe3(NMe2)'s N bonded to 2 C and Si", "eV": {"r²SCAN": -2.05, "HSE06": -2.11, "PBEsol": -1.98}, "initial-state_part_in_r²SCAN_eV": 0.21, "final-state_part_in_r²SCAN_eV": -2.26}], "in_r²SCAN": {"bader_charge_without_and_with_the_hole_e": [-1.26, -1.19], "species'_gain_of_bader_electrons_with_the_hole": 0.36, "correction_for_the_hole's_images_already_included_eV": 2.33}}, {"line": "C 1s", "atom": "C3", "which_is": "C in C3H9Si, bonded to 3 H and Si", "atoms_like_it_with_itself": 3, "bond_lengths_ang": {"H": [1.09, 1.09, 1.09], "Si": [1.87]}, "height_over_the_clean_face's_outermost_heavy_atom_ang": 2.2, "binding_energy_eV": {"r²SCAN": 288.87, "HSE06": 288.85, "PBEsol": 288.87}, "shifts": [{"from": "free SiMe3(NMe2)'s C bonded to 3 H and Si", "eV": {"r²SCAN": -0.8, "HSE06": -0.85, "PBEsol": -0.87}, "initial-state_part_in_r²SCAN_eV": 0.8, "final-state_part_in_r²SCAN_eV": -1.6}], "in_r²SCAN": {"bader_charge_without_and_with_the_hole_e": [-0.67, -1.4], "species'_gain_of_bader_electrons_with_the_hole": 0.21, "range_of_the_like_atoms'_initial-state_shifts_from_this_one_eV": [-0.01, 0.31], "correction_for_the_hole's_images_already_included_eV": 2.41}}, {"line": "C 1s", "atom": "C4", "which_is": "C in C2H6N, bonded to 3 H and N", "atoms_like_it_with_itself": 2, "bond_lengths_ang": {"H": [1.09, 1.1, 1.1], "N": [1.45]}, "height_over_the_clean_face's_outermost_heavy_atom_ang": 2.6, "binding_energy_eV": {"r²SCAN": 289.59, "HSE06": 289.54, "PBEsol": 289.6}, "shifts": [{"from": "free SiMe3(NMe2)'s C bonded to 3 H and N", "eV": {"r²SCAN": -1.57, "HSE06": -1.63, "PBEsol": -1.54}, "initial-state_part_in_r²SCAN_eV": 0.01, "final-state_part_in_r²SCAN_eV": -1.58}], "in_r²SCAN": {"bader_charge_without_and_with_the_hole_e": [0.44, -0.77], "species'_gain_of_bader_electrons_with_the_hole": 0.23, "correction_for_the_hole's_images_already_included_eV": 2.47}}, {"line": "In 3d5/2", "atom": "In5", "which_is": "surface In bonded to 3 P, and to N of the species", "atoms_like_it_with_itself": 1, "bond_lengths_ang": {"P": [2.53, 2.59, 2.64], "species N": [2.08]}, "height_over_the_clean_face's_outermost_heavy_atom_ang": -0.1, "binding_energy_eV": {"r²SCAN": 448.79, "HSE06": 448.77, "PBEsol": 448.74}, "shifts": [{"from": "the substrate's own line", "eV": {"r²SCAN": -0.42, "HSE06": -0.41, "PBEsol": -0.38}, "initial-state_part_in_r²SCAN_eV": -0.68, "final-state_part_in_r²SCAN_eV": 0.26}], "in_r²SCAN": {"bader_charge_without_and_with_the_hole_e": [1.12, 1.31], "correction_for_the_hole's_images_already_included_eV": 2.12}}, {"line": "P 2p3/2", "atom": "P6", "which_is": "surface P bonded to 3 In, and to Si of the species", "atoms_like_it_with_itself": 1, "bond_lengths_ang": {"In": [2.53, 2.57, 2.64], "species Si": [2.27]}, "height_over_the_clean_face's_outermost_heavy_atom_ang": -0.3, "binding_energy_eV": {"r²SCAN": 133.57, "HSE06": 133.59, "PBEsol": 133.72}, "shifts": [{"from": "the substrate's own line", "eV": {"r²SCAN": 0.25, "HSE06": 0.25, "PBEsol": 0.21}, "initial-state_part_in_r²SCAN_eV": -0.04, "final-state_part_in_r²SCAN_eV": 0.29}], "in_r²SCAN": {"bader_charge_without_and_with_the_hole_e": [-1.18, -1.1], "correction_for_the_hole's_images_already_included_eV": 2.1}}], "agreement_of_the_functionals": {"shifts_whose_sign_they_agree_on": 6, "shifts_whose_sign_they_disagree_on": 0, "their_mean_span": "0.07 eV, or 7% of the shifts' mean size"}, "clean_face's_top_atoms'_binding_energies_in_r²SCAN_eV": ["P bonded to 3 In, 0.0 Å deep: 133.15", "In bonded to 3 P, 0.7 Å deep: 449.51"], "structure": {"about": "In Å, with z along the outward normal. The atoms with lines are numbered, and the rest of the species and the slab's nearest atoms follow.", "cell_ang": [[12.486, 0.0, 0.0], [0.0, 11.772, 0.0], [0.0, 0.0, 23.0]], "atoms": ["Si1 0.00 0.00 0.00", "N2 2.35 -3.15 0.12", "C3 1.68 0.60 0.53", "C4 3.55 -3.29 0.91", "In5 2.51 -2.43 -1.82", "P6 0.23 -1.11 -1.97", "H 2.18 1.18 -0.25", "H 1.59 1.24 1.42", "H 2.33 -0.24 0.78", "C -1.13 1.48 -0.21", "H -2.07 1.21 -0.69", "H -0.59 2.23 -0.81", "H -1.35 1.94 0.76", "C -0.71 -1.19 1.24", "H -0.07 -2.07 1.33", "H -1.72 -1.51 0.97", "H -0.77 -0.72 2.22", "C 1.41 -4.21 0.43", "H 4.26 -2.49 0.67", "H 4.06 -4.26 0.77", "H 3.31 -3.21 1.98", "H 0.49 -4.10 -0.16", "H 1.13 -4.18 1.50", "H 1.80 -5.22 0.23", "In -2.02 -2.18 -2.39", "P 4.42 -0.77 -1.70", "In 0.20 0.46 -4.01", "P 2.28 -3.92 -3.93", "In -1.93 3.79 -2.38", "P -3.98 -0.84 -1.69", "P 0.15 5.01 -1.74", "In 2.26 3.81 -2.35", "P -1.90 1.89 -4.04", "P 4.34 5.05 -1.70"]}, "run_times": ["the ground state of a slab in VASP, in PBEsol and then r²SCAN, with its answer to a field (82 atoms): 519 s on 16 vCPUs (AMD EPYC).", "the ground state of a slab in VASP, in PBEsol and then r²SCAN and then HSE06 (82 atoms): 2,103 s on 16 vCPUs (AMD EPYC).", "a core hole of a slab in VASP, in PBEsol and then r²SCAN, 6 runs (82 atoms): 385 to 588 s each on 16 vCPUs (AMD EPYC, Intel Xeon).", "a core hole of a slab in VASP, in PBEsol and then r²SCAN and then HSE06, 6 runs (82 atoms): 1,074 to 1,712 s each on 16 vCPUs (AMD EPYC, Intel Xeon)."]}